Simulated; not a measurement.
{"formula": "NbNiGe2", "space_group": "P4/nmm", "property": "magnetic ground state among collinear orders", "method": {"name": "r²SCAN", "program": "dft", "known_error": "On metals of V to Ni other than oxides and halides in our tests, it told rightly whether a magnet has a net moment or is an antiferromagnet in 82 of 96, made strong magnets' net moments 14% too large on average, and gave moments to 13 of 22 that have no magnetic order. Its competing phases and elements may have used one too. Put on one zero, their energies agreed within 0.13 meV per atom in nine of ten, but about one magnetic run in fifty ended in another state."}, "notes": ["The moments are spins alone, and a site's is that within a sphere whose radius is about 0.4 of its atom's shortest bond.", "Plain r²SCAN's moments in the antiferromagnetic metals that we tested were about right where the measured ones are large, but 1 to 2 μB too high where those are about 2 μB or less. Plain r²SCAN also gives moments, small or large, to many metals that have no magnetic order."], "caution": "Some of these results are doubtful; see the notes after them.", "structure": {"origin_choice": 2, "cell": {"a": 3.66, "c": 8.854}, "sites": [["Nb", "2c", 0.25, 0.25, 0.2686], ["Ni", "2a", 0.75, 0.25, 0], ["Ge", "2b", 0.75, 0.25, 0.5], ["Ge", "2c", 0.25, 0.25, 0.8304]], "relaxed_in": "r²SCAN", "starting_structure": "a calculated one from the Open Quantum Materials Database"}, "values": {"magnetic_order": "antiferromagnetic", "kind_of_order_is_decided_in_this_method": false, "net_moment_μB_per_formula_unit": 0.0, "site_moments_μB": {"Nb": [0.1, -0.1], "Ni": [0.44, -0.44]}, "list_of_orders": [{"order": "the ground state's order (spins opposed in none of the Ni–Ni pairs at 2.59 Å and all at 8.85 Å)", "energy_meV_per_magnetic_atom": -2.8}, {"order": "parallel spins", "energy_meV_per_magnetic_atom": 0}, {"order": "spins opposed in 1/4 of the Ni–Ni pairs at 2.59 Å and all at 8.85 Å (0.3 μB on Ni)", "energy_meV_per_magnetic_atom": 27}, {"order": "spins opposed in half of the Ni–Ni pairs at 2.59 Å and none at 8.85 Å (0.2 μB on Ni)", "energy_meV_per_magnetic_atom": 32}]}, "ground_state": {"method": "r²SCAN", "program": "dft", "energy_above_hull_meV_per_atom": 23}, "notes_on_the_results": {"notes": ["By their coarse meshes of k-points, the list's energies can be several meV off.", "The magnetic order is undecided, since the lowest states are too close to rank with confidence. One of them has a net moment of 0.5 μB per formula unit, and the values are for another. Spins are parallel out to 8.18 Å, and opposed in all of the Ni–Ni pairs at 8.85 Å and in all at 9.22 Å. The spins form alternating (001) layers, 8.9 Å apart.", "This is the lowest state found from 11 collinear starts. The list's distances and energies, per Ni, are from rougher runs with fewer k-points, on the structure relaxed from parallel spins. With the full k-points, and relaxed only where that promised a gain, this state lies 1.9 meV per Ni below parallel spins. Relaxing this order promised next to no gain, so its structure is the one to which the parallel start relaxed. The list leaves out further states, from +37 up."]}}